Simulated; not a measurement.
{"formula": "Ba2GaSbO", "space_group": "P2_1/m", "property": "infrared spectrum", "method": {"name": "r²SCAN+rVV10, from the harmonic vibrations at Γ and the Born charges, with the response to a field in r²SCAN", "program": "dft", "known_error": "In our tests of r²SCAN on 200 measured infrared and Raman lines of 41 crystals, half of the frequencies were within 1.6% and nine in ten within 7%, soft ones worst, but no intensity was compared with a measurement."}, "notes": ["By symmetry, the optical modes are 10Ag + 5Bg, seen in Raman spectra alone; and 4Au + 8Bu, seen in infrared spectra alone.", "Only a few kinds of bond are examined in naming a mode's motion, so it may also stretch others.", "The lines are at their harmonic, transverse frequencies. Stability away from Γ wasn't calculated. Intensities are areas, averaged over directions and for a mole of the formula as it's written. A relative one has the largest as 100, and is null where symmetry forbids the line. Brackets give the direction of the field that is absorbed. Only the main shares of the kinetic energy are given.", "The values leave out spin–orbit coupling."], "caution": "The crystal's structure or ground state is in some doubt; see the notes after the results.", "structure": {"cell": {"a": 6.807, "b": 4.539, "c": 9.98, "beta": 104.46}, "sites": [["Ba", "2e", 0.1864, 0.25, 0.4088], ["Ba", "2e", 0.7045, 0.25, 0.9135], ["Ga", "2e", 0.649, 0.25, 0.3235], ["Sb", "2e", 0.1736, 0.25, 0.7881], ["O", "2e", 0.3729, 0.25, 0.2205]], "relaxed_in": "r²SCAN+rVV10", "starting_structure": "a calculated one from the Alexandria database"}, "values": {"infrared_active_lines": 12, "strongest_line_cm-1": 479, "its_intensity_km_per_mol": 863, "total_intensity_km_per_mol": 2300, "highest_polar_longitudinal_frequency_cm-1": 517, "lines": [{"frequency_cm-1": 43, "symmetry": "Ag", "relative_intensity": null, "raman_active": true, "kinetic_energy": "Ba 59%, Sb 27%"}, {"frequency_cm-1": 55, "symmetry": "Ag", "relative_intensity": null, "raman_active": true, "kinetic_energy": "Ba 44%, Sb 35%, Ga 16%"}, {"frequency_cm-1": 66, "symmetry": "Bu (⊥ b)", "relative_intensity": 0, "raman_active": false, "kinetic_energy": "Ba 97%"}, {"frequency_cm-1": 66, "symmetry": "Bg", "relative_intensity": null, "raman_active": true, "kinetic_energy": "Ba 81%"}, {"frequency_cm-1": 74, "symmetry": "Bg", "relative_intensity": null, "raman_active": true, "kinetic_energy": "Ba 85%"}, {"frequency_cm-1": 74, "symmetry": "Ag", "relative_intensity": null, "raman_active": true, "kinetic_energy": "Ba 92%"}, {"frequency_cm-1": 77, "symmetry": "Au (∥ b)", "relative_intensity": 1, "raman_active": false, "kinetic_energy": "Ba 93%"}, {"frequency_cm-1": 81, "symmetry": "Bg", "relative_intensity": null, "raman_active": true, "kinetic_energy": "Sb 69%, Ga 16%"}, {"frequency_cm-1": 81, "symmetry": "Bu (⊥ b)", "relative_intensity": 19, "raman_active": false, "kinetic_energy": "Sb 45%, Ba 39%"}, {"frequency_cm-1": 87, "symmetry": "Ag", "relative_intensity": null, "raman_active": true, "kinetic_energy": "Ba 44%, Sb 40%, Ga 16%"}, {"frequency_cm-1": 96, "symmetry": "Au (∥ b)", "relative_intensity": 12, "raman_active": false, "kinetic_energy": "Sb 48%, Ba 44%"}, {"frequency_cm-1": 103, "symmetry": "Ag", "relative_intensity": null, "raman_active": true, "kinetic_energy": "Ba 75%"}, {"frequency_cm-1": 111, "symmetry": "Bu (⊥ b)", "relative_intensity": 13, "raman_active": false, "kinetic_energy": "Ba 55%, Sb 43%"}, {"frequency_cm-1": 112, "symmetry": "Ag", "relative_intensity": null, "raman_active": true, "kinetic_energy": "Sb 53%, Ba 46%"}, {"frequency_cm-1": 115, "symmetry": "Bu (⊥ b)", "relative_intensity": 4, "raman_active": false, "kinetic_energy": "Ba 61%, Sb 34%"}, {"frequency_cm-1": 131, "symmetry": "Au (∥ b)", "relative_intensity": 7, "raman_active": false, "kinetic_energy": "Ga 75%, Sb 22%", "motion": "shifts GaO groups"}, {"frequency_cm-1": 135, "symmetry": "Bg", "relative_intensity": null, "raman_active": true, "kinetic_energy": "Ga 62%, Sb 22%, Ba 15%", "motion": "shifts GaO groups"}, {"frequency_cm-1": 145, "symmetry": "Bu (⊥ b)", "relative_intensity": 12, "raman_active": false, "kinetic_energy": "Ga 57%, Ba 25%", "motion": "shifts GaO groups"}, {"frequency_cm-1": 147, "symmetry": "Ag", "relative_intensity": null, "raman_active": true, "kinetic_energy": "Ga 66%, Ba 22%", "motion": "shifts GaO groups"}, {"frequency_cm-1": 150, "symmetry": "Bu (⊥ b)", "relative_intensity": 0, "raman_active": false, "kinetic_energy": "Ga 75%, Sb 20%", "motion": "shifts GaO groups"}, {"frequency_cm-1": 154, "symmetry": "Ag", "relative_intensity": null, "raman_active": true, "kinetic_energy": "Ga 62%, Sb 23%", "motion": "shifts GaO groups"}, {"frequency_cm-1": 247, "symmetry": "Bg", "relative_intensity": null, "raman_active": true, "kinetic_energy": "O 94%", "motion": "turns GaO groups"}, {"frequency_cm-1": 248, "symmetry": "Au (∥ b)", "relative_intensity": 43, "raman_active": false, "kinetic_energy": "O 94%", "motion": "turns GaO groups"}, {"frequency_cm-1": 295, "symmetry": "Bu (⊥ b)", "relative_intensity": 53, "raman_active": false, "kinetic_energy": "O 94%", "motion": "turns GaO groups"}, {"frequency_cm-1": 301, "symmetry": "Ag", "relative_intensity": null, "raman_active": true, "kinetic_energy": "O 91%", "motion": "turns GaO groups"}, {"frequency_cm-1": 471, "symmetry": "Ag", "relative_intensity": null, "raman_active": true, "kinetic_energy": "O 83%, Ga 16%", "motion": "stretches Ga–O"}, {"frequency_cm-1": 479, "symmetry": "Bu (⊥ b)", "relative_intensity": 100, "raman_active": false, "kinetic_energy": "O 83%, Ga 16%", "motion": "stretches Ga–O"}]}, "ground_state": {"method": "r²SCAN+rVV10", "program": "dft", "energy_above_hull_meV_per_atom": 60, "magnetic_order": "none"}, "notes_on_the_results": {"notes": ["The Born charges, as means over directions and each element's atoms, are 2.58 for Ba, 0.87 for Ga, −3.10 for Sb and −2.94 for O. A line's dipole needn't follow from the mean Born charges, since their principal values run from 1.62 to 3.44 for Ba, from −0.06 to 1.78 for Ga, from −3.94 to −2.44 for Sb and from −4.06 to −2.26 for O.", "The remaining notes are on the crystal's structure and ground state.", "In r²SCAN+rVV10, a gap as narrow as this crystal's is often half the real one, or less."]}, "run_times": {"this_property": ["r²SCAN+rVV10 finite-difference Γ-point phonons with their ground state (10 atoms, 120 k-points): 2.4 min on 16 vCPUs (Intel Xeon).", "r²SCAN DFPT permittivity and Born charges with their ground state (10 atoms, 120 k-points, further k-points of its own for the field's response): 89 s on 16 vCPUs (AMD EPYC).", "Together these used 63 vCPU-minutes."]}}